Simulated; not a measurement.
{"formula": "CrSi", "space_group": "P2_13", "property": "surface energy and work function", "of": {"face": "(1 1 0)", "terminations": ["half a plane of Si, with Si at 0.33 Å and CrSi at 1.02 Å beneath it as cut", "half a plane of Si, with CrSi at 0.63 Å beneath it as cut"]}, "method": {"name": "r²SCAN on a slab", "program": "dft", "known_error": "In our r²SCAN tests on four faces of Fe and Ni, work functions were 0.25 to 1.0 eV too low, and Fe's mean surface energy matched measurement; other magnets' are untested."}, "notes": ["The slab was started in the crystal's magnetic order, and no other was tried at the face.", "The surface stress is rough: in our test on one face of a metal, it went from 0.8 to 1.9 N/m with the mesh and the thickness.", "The moments are sizes, for each element's outermost atoms, however deep those lie. Each is within a sphere whose radius is about 0.4 of its atom's shortest bond, so a change in that bond at the face changes the value by that alone.", "The cut leaves half of one plane on each side, and a face that ends in a whole plane can have very different values.", "The cut breaks 34.7 Cr–Si (2.33 to 2.60 Å) and 13.2 Cr–Cr (2.80 to 2.87 Å) bonds per nm², for the two new faces together.", "The slab's two sides differ, so its energy and stress are their means, and any pair of numbers is in the order of the terminations.", "The slab is bare and stoichiometric. A learned potential (PET-OMat) chose its cut and starting positions, from which r²SCAN relaxed it, with its middle held. A reconstruction may have been missed, and no other thickness was tried.", "The remaining notes are on the crystal's structure and ground state.", "r²SCAN puts the magnetic metals Cr, Fe and Co too low in energy beside many of their compounds, so one that has been made can seem unstable, most of all where that element is among its competing phases.", "r²SCAN can give a metal moments that are too large, or that the real one lacks, and can choose the wrong order."], "caution": "Some of these results are doubtful; see the notes after them.", "structure": {"cell": {"a": 4.621}, "sites": [["Cr", "4a", 0.1114, 0.1114, 0.1114], ["Si", "4a", 0.4039, 0.4039, 0.4039]], "relaxed_in": "r²SCAN", "starting_structure": "a measured one from the Crystallography Open Database", "slab": {"atoms": 64, "thickness_A": 13.0, "surface_cell": {"a": 7.98, "b": 8.06, "gamma": 109.7}}}, "values": {"mean_surface_energy_J_per_m2": 2.03, "work_function_eV": [4.73, 4.47], "mean_tensile_surface_stress_averaged_over_directions_N_per_m": 0.0, "outer_atoms_move_out_from_slab_middle_A": [{"Si": -0.34}, {"Si": -0.12}], "moment_within_spheres_of_topmost_atoms_μB": [{"Cr": {"least": 2.01, "greatest": 2.55}}, {"Cr": 3.15}], "their_moment_within_spheres_in_the_crystal_μB": [{"Cr": 1.47}, {"Cr": 2.04}]}, "measured": ["Measured on CrSi (P213): work function 3.47 eV (298 K)."], "ground_state": {"method": "r²SCAN", "program": "dft", "energy_above_hull_meV_per_atom": 70, "magnetic_order": "ferrimagnetic", "kind_of_order_is_decided_in_this_method": false}, "notes_on_the_results": {"notes": ["Another cut of this face, which the learned potential puts about as low or lower, wasn't calculated to the end or failed a check.", "The remaining notes are on the crystal's structure and ground state.", "The magnetic order is undecided, since the lowest states are too close to rank with confidence.", "In its magnetic order, a distortion strains the crystal by up to 0.7% and shifts atoms by up to 0.05 Å, which is averaged out in the structure that is given."]}, "run_times": {"this_property": ["The learned potential PET-OMat, first guess at the structure, which DFT may not use (8 atoms): 9 s on 4 vCPUs (Intel Xeon).", "The learned potential PET-OMat, screening and relaxations of candidate slabs, 3 runs (at most 96 atoms): from 58 s (1 face) to 3.1 min (8 faces) on 16 vCPUs (AMD EPYC), summing to 6.5 min.", "r²SCAN relaxation in a fixed cell, 6 runs (spin-polarised, cell with vacuum): from 9.5 min (24 atoms, 64 k-points, 7 steps) to 2.2 h (64 atoms, 24 k-points, 16 steps) on 16 vCPUs, summing to 5.7 h.", "r²SCAN single point, 11 runs (spin-polarised): from 3.9 min (8 atoms, 2,160 k-points) to 72 min (64 atoms, 49 k-points, cell with vacuum) on 16 vCPUs, summing to 3.4 h.", "Together these used 149 vCPU-hours.", "These runs were for 6 cuts of its faces together."]}}